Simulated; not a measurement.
{"formula": "RbY(SeO4)2", "space_group": "P-3", "property": "refractive index and optical absorption", "method": {"name": "r²SCAN by independent particles, moved to HSE06's gap, without excitons, local fields, phonons or spin–orbit coupling", "program": "dft", "known_error": "In our tests on 54 crystals with direct gaps over 1.2 eV, it missed the refractive index measured below the gap by 3% on average, while Abbe numbers were about a quarter too high, and absorption near the edge was often only half the measured."}, "notes": ["The onsets share the error of HSE06's gap. In our tests on 19 crystals other than halides to which it gave over 6 eV, HSE06 missed the measured gap, mostly an edge of absorption, by 0.65 eV on average, and was usually too narrow.", "The remaining notes are on the crystal's structure and ground state.", "The gap in r²SCAN is typically 20 to 30% too narrow, by our tests."], "caution": "The crystal's structure or ground state is in some doubt; see the notes after the results.", "structure": {"cell": {"a": 5.402, "c": 8.456}, "sites": [["Rb", "1a", 0, 0, 0], ["Y", "1b", 0, 0, 0.5], ["Se", "2d", "1/3", "2/3", 0.2669], ["O", "2d", "1/3", "2/3", 0.0761], ["O", "6g", 0.078, 0.3575, 0.3358]], "relaxed_in": "r²SCAN", "starting_structure": "a calculated one from the Alexandria database"}, "values": {"refractive_index_at_long_wavelengths": 1.62, "electronic_permittivity": 2.62, "refractive_index_at_589_nm": 1.63, "refractive_index_at_589_nm_by_polarisation": {"across c": 1.62, "along c": 1.65}, "birefringence_at_long_wavelengths": 0.025, "birefringence_at_589_nm": 0.026, "abbe_number": 55, "onset_of_direct_absorption_at_1_per_μm_eV": 6.71, "onset_above_band_gap_eV": 0.5, "onset_of_direct_absorption_at_10_per_μm_eV": 7.26, "direct_absorption_at_589_nm_per_μm": 0, "efficiency_of_an_ideal_solar_cell_0.5_μm_thick_by_direct_absorption_percent": 0.0}, "ground_state": {"method": "r²SCAN", "program": "dft", "energy_above_hull_meV_per_atom": 14, "magnetic_order": "none"}, "notes_on_the_results": {"notes": ["Every transition is moved up by 1.28 eV, which makes the least direct gap 6.21 eV, as in HSE06. That is also its band gap.", "The transition across r²SCAN's least direct gap, at Γ, is weak: its Kane energy 2|p|²/m is 0.02 eV, as a mean over polarisations (0.03 across c and 0.00 along c). That is summed over the 2 transitions within about 0.03 eV of the lowest. The first transition at that point whose mean Kane energy is 1 eV or more lies 0.99 eV higher.", "Direct absorption that is under 1 per μm, but can still matter in a thick piece, begins at the least direct gap of 6.21 eV.", "The polarisations' onsets lie close together: their spread, from where one reaches 1 per μm to where all do, is 0.01 eV.", "Up to 13 eV, the mean ε₂, smoothed by 0.1 eV, has peaks of 2.9 at 8.7 eV, 3.7 at 10.0 eV, 2.5 at 11.3 eV and 3.1 at 11.8 eV.", "The remaining notes are on the crystal's structure and ground state.", "The crystal lies 14 meV per atom above another structure of this formula, one built by analogy with a form of RbLuS₂O₈, in space group P2/c."]}, "run_times": {"this_property": ["HSE06 single point with band energies (12 atoms, 24 k-points, bands at 1 k-point): 8 s on 16 vCPUs (Intel Xeon).", "r²SCAN single point with independent-particle optics (12 atoms, 81 k-points, 98 bands, k·p interpolation between the k-points): 58 s on 4 vCPUs (Intel Xeon).", "r²SCAN single point with independent-particle optics (12 atoms, 81 k-points, 1 k-point for the optics, 31 empty bands): 18 s on 4 vCPUs (Intel Xeon).", "Together these used 7.2 vCPU-minutes."]}}